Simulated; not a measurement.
{"formula": "BiAlS3", "space_group": "P2_1/c", "property": "Bader charges", "method": {"name": "r²SCAN+rVV10, with Bader's analysis of the density", "program": "our DFT code", "known_error": "In our tests on over 100 crystals, our DFT code's and VASP's mean charges of an element differed by 0.01 e in the median, and by about 0.3 e at most, in perchlorates, where our DFT code's match a calculation with all the electrons."}, "notes": ["Sites are numbered by element in the order of the structure's list, and are given only where an element's atoms differ by 0.05 e or more.", "A Bader charge is not an oxidation state: in a salt it's usually smaller, and in an alloy it also counts how the atoms share the space.", "Our own script averages the atoms' charges, and gives any maximum of the density on a bond between two like atoms of a non-metal or metalloid to those atoms.", "The values leave out spin–orbit coupling.", "The remaining notes are on the crystal's structure and ground state.", "Without spin–orbit coupling, the gap in r²SCAN+rVV10 of a compound of Pb, Bi or Po can be far wider than the real one, as it is in PbTe and Bi₂Te₃.", "With spin–orbit coupling a gap in r²SCAN+rVV10 is usually too narrow, so it needn't be nearer the real one than the gap without."], "structure": {"cell": {"a": 8.259, "b": 6.113, "c": 10.241, "beta": 113.94}, "sites": [["Bi", "4e", 0.2001, 0.2395, 0.2179], ["Al", "4e", 0.4157, 0.736, 0.9403], ["S", "4e", 0.1366, 0.6571, 0.7703], ["S", "4e", 0.3059, 0.0842, 0.9775], ["S", "4e", 0.4667, 0.5604, 0.1517]], "relaxed_in": "r²SCAN+rVV10", "starting_structure": "a calculated one from the Alexandria database"}, "values": {"mean_charges_e": {"Bi": 1.38, "Al": 2.35, "S": -1.24}, "charges_of_unlike_sites_e": {"S1": -1.12, "S2": -1.27, "S3": -1.34}, "mean_basin_volumes_Å3": {"Bi": 25.5, "Al": 5.0, "S": 29.0}}, "ground_state": {"method": "r²SCAN+rVV10", "program": "our DFT code", "energy_above_hull_meV_per_atom": 51, "magnetic_order": "none"}, "run_times": {"this_property": ["Our DFT code, r²SCAN+rVV10 single point with Bader charges (20 atoms, 72 k-points): 18 s on 16 vCPUs (AMD EPYC)."]}}